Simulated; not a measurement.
{"formula": "K4Na2Si6O15", "space_group": "C2/c", "property": "surface energy and band edges", "of": {"face": "(1 0 0)", "termination": "half a plane of K, with O at 0.32 Å beneath it as cut"}, "method": {"name": "r²SCAN on a slab, with HSE06 for the band edges that are marked so", "program": "dft", "known_error": "In our tests on ten faces, ionisation energies were on average 0.4 eV off in HSE06 and 0.8 in r²SCAN, and up to 1.1 and 1.7 too low (MgO), and seven faces' affinities 0.3 and 0.4 eV off on average, and up to 0.9 and 1.2; the surface energy is untested."}, "notes": ["The band edges are the crystal's own, and leave out the face's states in the gap.", "The cut leaves half of one plane on each side, and a face that ends in a whole plane can have very different values.", "The cut breaks 12.9 K–O (2.61 to 3.16 Å) and 4.3 Si–O (1.65 Å) bonds per nm², for the two new faces together.", "The slab is bare and stoichiometric. A learned potential (PET-OMat) chose its cut and starting positions, from which r²SCAN relaxed it, with its middle held. A reconstruction may have been missed.", "The remaining notes are on the crystal's structure and ground state.", "The gap in r²SCAN is typically 20 to 30% too narrow, by our tests."], "caution": "Some of these results are doubtful; see the notes after them.", "values": {"surface_energy_J_per_m2": 0.69, "ionisation_energy_eV": 5.26, "electron_affinity_eV": 0.35, "ionisation_energy_hse06_eV": 6.07, "electron_affinity_hse06_eV": 0.08, "filled_surface_states_above_valence_top_eV": 0.14, "tensile_surface_stress_averaged_over_directions_N_per_m": -0.2, "outer_atoms_move_out_from_slab_middle_A": {"K": -0.48}}, "structure": {"cell": {"a": 19.759, "b": 7.329, "c": 12.685, "beta": 117.91}, "sites": [["K", "8f", 0.0634, 0.1257, 0.1686], ["K", "8f", 0.2479, 0.3167, 0.1634], ["Na", "8f", 0.0813, 0.4121, 0.5904], ["Si", "8f", 0.0665, 0.2463, 0.887], ["Si", "8f", 0.1507, 0.1076, 0.5007], ["Si", "8f", 0.1746, 0.4531, 0.3856], ["O", "4e", 0, 0.7249, 0.25], ["O", "8f", 0.0422, 0.3157, 0.9815], ["O", "8f", 0.0867, 0.0254, 0.8961], ["O", "8f", 0.1321, 0.3089, 0.435], ["O", "8f", 0.1441, 0.1144, 0.6194], ["O", "8f", 0.1457, 0.3434, 0.9021], ["O", "8f", 0.1596, 0.4164, 0.2545], ["O", "8f", 0.234, 0.04, 0.5144]], "relaxed_in": "r²SCAN", "starting_structure": "a measured one from the Crystallography Open Database", "slab": {"atoms": 162, "thickness_A": 26.2, "surface_cell": {"a": 7.33, "b": 12.68, "gamma": 90.0}}}, "ground_state": {"method": "r²SCAN", "program": "dft", "energy_above_hull_meV_per_atom": 4, "magnetic_order": "none"}, "notes_on_the_results": {"notes": ["Relaxing forms new Si–O bonds of 1.70 Å in place of severed ones.", "It moves K atoms by up to 1.6 Å, so the values are of a face that has rearranged, and may no longer end as it was cut."]}, "run_times": {"this_property": ["The learned potential PET-OMat, first guess at the structure, which DFT may not use (54 atoms): 23 s on 4 vCPUs (AMD EPYC).", "The learned potential PET-OMat, screening and relaxations of candidate slabs, 4 runs: from 4.5 min (at most 128 atoms, 1 face) to 25 min (at most 128 atoms, 8 faces) on 16 vCPUs (AMD EPYC), summing to 55 min.", "r²SCAN relaxation in a fixed cell, 5 runs (cell with vacuum): from 95 s (108 atoms, 3 k-points, 10 steps) to 5.4 min (162 atoms, 3 k-points, 12 steps) on 16 vCPUs (Intel Xeon), summing to 17 min.", "r²SCAN relaxation in a fixed cell, 2 runs (108 atoms, cell with vacuum): 5 s (3 k-points, 6 steps) and 6 s (6 k-points, 7 steps) on one H100 GPU.", "r²SCAN single point, 2 runs: 56 s (54 atoms, 18 k-points) and 4.1 min (108 atoms, 6 k-points, cell with vacuum) on 4 vCPUs (Intel Xeon).", "r²SCAN single point, 11 runs: from 14 s (54 atoms, 18 k-points) to 1.8 min (162 atoms, 6 k-points, cell with vacuum) on 16 vCPUs (Intel Xeon), summing to 10 min.", "r²SCAN single point with band energies, 4 runs: from 12 s (54 atoms, 12 k-points, bands at 1 k-point) to 4.1 min (162 atoms, 6 k-points, bands at 14 k-points, cell with vacuum) on 16 vCPUs (Intel Xeon), summing to 9.8 min.", "HSE06 single point with band energies (54 atoms, 12 k-points, bands at 2 k-points): 40 s on 32 vCPUs (Intel Xeon).", "HSE06 single point, 3 runs (108 atoms, 2 k-points, cell with vacuum): 98 s to 3.2 min each on 16 vCPUs (Intel Xeon), summing to 7.0 min.", "Together these used 27 vCPU-hours and 11 s of an H100.", "These runs were for 4 cuts of its faces together."]}}